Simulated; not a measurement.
{"formula": "CuRuO4", "space_group": "Pnc2", "property": "electric field gradients and quadrupole couplings", "method": {"name": "r²SCAN+U (U = 3 eV on Cu)", "program": "dft", "known_error": "In our tests on 74 crystals, none a known magnet or with a U, 83 quadrupole couplings lay typically 10% from the measured ones, but small ones can be far off, and in four salts with nearly degenerate d orbitals Fe's Mössbauer splittings were mostly 1.6 to 3 times too large."}, "notes": ["The gradients are for atoms at rest. Vzz is the tensor's principal value of largest size. A coupling is the size of eQVzz/h, for the isotope's tabulated quadrupole moment Q (Stone, IAEA, INDC(NDS)-0833, 2021). A site's number counts its element's sites in the structure's order.", "The gradients are those of the magnetic state, whose order, uneven filling of the orbitals or slight distortion can give a site a gradient or an asymmetry that the structure's symmetry forbids. Where it makes a site's atoms differ, the largest is given. An NQR line leaves out the hyperfine field of that order, which would split it.", "The remaining notes are on the crystal's structure and ground state.", "r²SCAN+U can choose the wrong magnetic order, or give one to a crystal that really has none."], "caution": "Some of these results are doubtful; see the notes after them.", "values": {"sites": {"Cu": {"Vzz_1e21_V_per_m2": 13.6, "asymmetry": 0.18, "Vzz_axis": "towards a neighbouring O", "isotope": "63Cu", "quadrupole_coupling_size_MHz": 72.3, "highest_NQR_line_MHz": 36.3}, "Ru": {"Vzz_1e21_V_per_m2": -13.3, "asymmetry": 0.17, "isotope": "101Ru", "quadrupole_coupling_size_MHz": 148, "highest_NQR_line_MHz": 44.2}, "O1": {"Vzz_1e21_V_per_m2": 7.03, "asymmetry": 0.99, "isotope": "17O", "quadrupole_coupling_size_MHz": 4.35, "highest_NQR_line_MHz": 1.15}, "O2": {"Vzz_1e21_V_per_m2": -6.22, "asymmetry": 0.86, "isotope": "17O", "quadrupole_coupling_size_MHz": 3.85, "highest_NQR_line_MHz": 1.04}}}, "structure": {"cell": {"a": 4.905, "b": 4.399, "c": 5.629}, "sites": [["Cu", "2a", 0, 0, 0], ["Ru", "2b", 0.5, 0, 0.3195], ["O", "4c", 0.188, 0.2254, 0.2755], ["O", "4c", 0.3348, 0.7446, 0.5492]], "relaxed_in": "r²SCAN+U (U = 3 eV on Cu)", "starting_structure": "a calculated one from the Alexandria database"}, "ground_state": {"method": "r²SCAN+U", "program": "dft", "energy_above_hull_meV_per_atom": 54, "magnetic_order": "antiferromagnetic"}, "notes_on_the_results": {"notes": ["By Löwdin's projections, Cu's d orbitals hold 9.19 electrons, and dxy + dx²−y² − (dxz + dyz)/2 − dz² is +0.33, with z along the axis of Vzz. These counts move charge from anions to cations, so they compare only between sites with like neighbours, and to about 0.03 electron. A positive imbalance makes Vzz more positive, but uneven p orbitals, which aren't counted, often outweigh it.", "At Ru, O1 and O2, a coarser mesh of k-points may change the gradient by up to a quarter, or by 0.04 × 10²¹ V/m² where it is small.", "Where the asymmetry is near 1, Vzz's sign and axis say little.", "The remaining notes are on the crystal's structure and ground state.", "The electrons with a U may settle in several states, and this is the lowest that a search found in this cell.", "The crystal comes out as a metal with its U, which suits insulators: a U favours moments, and an order of charges or orbitals that would open a gap can be missed.", "The ground state leaves out spin–orbit coupling, which is strong on Ru, and can change or remove the moments, and with them the order and any gap."]}, "run_times": {"this_property": ["r²SCAN+U single point with electric field gradients, 2 runs (12 atoms, spin-polarised): 2.1 min (672 k-points) and 3.9 min (1,440 k-points) on 16 vCPUs (AMD EPYC).", "r²SCAN+U single point (12 atoms, 672 k-points, spin-polarised): 2.3 min on 16 vCPUs (AMD EPYC).", "Together these used 2.2 vCPU-hours."]}}